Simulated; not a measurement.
{"formula": "C7H16N2O4S", "space_group": "P-1", "property": "refractive index and optical absorption", "method": {"name": "r²SCAN+rVV10 by independent particles, moved to HSE06's gap, without excitons, local fields, phonons or spin–orbit coupling", "program": "dft", "known_error": "In our tests on three crystals of molecules or rare-gas atoms the refractive index was 6 to 9% too high, partly because their relaxed cells are denser than the measured ones."}, "notes": ["The onsets rest on HSE06's gap, which is too narrow in such crystals, and leave out excitons, which lower a real edge and so take back much of that error, or reverse it. In our two tests, that gap lay 0.3 and 0.4 eV above the measured edge of absorption.", "Coordinates of k are in the reciprocal axes of the conventional cell.", "The remaining notes are on the crystal's structure and ground state.", "In a crystal of molecules, the gap in r²SCAN+rVV10 was typically 35 to 45% narrower than by G₀W₀ in our tests."], "structure": {"cell": {"a": 5.627, "b": 8.385, "c": 10.847, "alpha": 75.58, "beta": 75.47, "gamma": 79.81}, "sites": [["C", "2i", 0.0398, 0.1166, 0.268], ["C", "2i", 0.0495, 0.1359, 0.1247], ["C", "2i", 0.0773, 0.262, 0.4354], ["C", "2i", 0.1836, 0.7047, 0.4881], ["C", "2i", 0.3346, 0.3199, 0.2115], ["C", "2i", 0.3393, 0.3358, 0.0688], ["C", "2i", 0.352, 0.1619, 0.9164], ["H", "2i", 0.0278, 0.0158, 0.1097], ["H", "2i", 0.0449, 0.629, 0.7354], ["H", "2i", 0.105, 0.7735, 0.904], ["H", "2i", 0.1403, 0.9116, 0.6725], ["H", "2i", 0.1818, 0.02, 0.3011], ["H", "2i", 0.1656, 0.1388, 0.4731], ["H", "2i", 0.1692, 0.7055, 0.3888], ["H", "2i", 0.187, 0.3539, 0.441], ["H", "2i", 0.2067, 0.4427, 0.0375], ["H", "2i", 0.2667, 0.5808, 0.5304], ["H", "2i", 0.3328, 0.0355, 0.9139], ["H", "2i", 0.3627, 0.4368, 0.2291], ["H", "2i", 0.4837, 0.8111, 0.4261], ["H", "2i", 0.4744, 0.2218, 0.2453], ["H", "2i", 0.4559, 0.8157, 0.1269], ["H", "2i", 0.4763, 0.6399, 0.9882], ["O", "2i", 0.087, 0.7085, 0.1391], ["O", "2i", 0.2526, 0.4622, 0.7764], ["O", "2i", 0.2516, 0.2221, 0.6858], ["O", "2i", 0.3267, 0.8279, 0.4883], ["N", "2i", 0.0894, 0.2743, 0.2935], ["N", "2i", 0.2881, 0.1822, 0.0481], ["S", "2i", 0.1763, 0.2952, 0.8018]], "relaxed_in": "r²SCAN+rVV10", "starting_structure": "a measured one from the Crystallography Open Database"}, "values": {"refractive_index_at_long_wavelengths": 1.61, "electronic_permittivity": 2.59, "refractive_index_at_589_nm": 1.62, "refractive_index_at_589_nm_by_polarisation": {"at 50° from a": 1.61, "at 38° from b": 1.62, "at 33° from c": 1.64}, "birefringence_at_long_wavelengths": 0.03, "birefringence_at_589_nm": 0.029, "abbe_number": 68, "onset_of_direct_absorption_at_1_per_μm_eV": 6.14, "onset_above_band_gap_eV": 0.12, "onset_of_direct_absorption_at_10_per_μm_eV": 7.8, "direct_absorption_at_589_nm_per_μm": 0, "efficiency_of_an_ideal_solar_cell_0.5_μm_thick_by_direct_absorption_percent": 0.0}, "ground_state": {"method": "r²SCAN+rVV10", "program": "dft", "energy_above_hull_meV_per_atom": 174, "magnetic_order": "none"}, "notes_on_the_results": {"notes": ["Every transition is moved up by 1.09 eV, which makes the least direct gap 6.12 eV, as in HSE06. The band gap in HSE06 is 6.03 eV, and without phonons nothing is absorbed between the two.", "The transition across r²SCAN+rVV10's least direct gap, at a point near k = (0.08, −0.18, 0.14), is weak: its Kane energy 2|p|²/m is 0.24 eV, as a mean over polarisations. The first transition at that point whose mean Kane energy is 1 eV or more lies 2.69 eV higher.", "Some polarisation reaches 1 per μm at 6.12 eV, and at 6.76 eV all of them do, a spread of 0.64 eV. The first polarisation lies at 50° from a and the last at 35° from b, 82° apart."]}, "run_times": {"this_property": ["HSE06 single point with band energies (60 atoms, 18 k-points, bands at 7 k-points): 35 s on 16 vCPUs (AMD EPYC).", "r²SCAN+rVV10 single point with independent-particle optics (60 atoms, 40 k-points, 212 bands, k·p interpolation between the k-points): 55 s on 16 vCPUs (AMD EPYC).", "r²SCAN+rVV10 single point with independent-particle optics (60 atoms, 40 k-points, 1 k-point for the optics, 90 empty bands): 31 s on 16 vCPUs (AMD EPYC).", "Together these used 32 vCPU-minutes."]}}